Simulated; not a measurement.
{"formula": "Mg4NiGa", "space_group": "I4/mcm", "property": "relaxed structure and formation energy", "method": {"name": "r²SCAN", "program": "dft", "known_error": "On alloys and other crystals with few anions or none in our tests, it missed measured formation enthalpies by 0.05 eV per atom and volumes by 1.5% on average. Its competing phases and elements may have used any of our builds. Put on one zero, their energies agreed within 0.13 meV per atom in nine of ten, but about one magnetic run in fifty ended in another state."}, "notes": ["A learned potential took the relaxation's first steps, and DFT finished it. No distortion of lower symmetry was looked for, except any that an order of spins or orbitals brings, so the crystal may be unstable against one.", "The hull is built from a list of measured and predicted phases of these elements, in the same method. Most of those were relaxed by a learned potential and then loosely by DFT, which in a few left the potential's cell as it was.", "In our tests the cohesive energies of 22 transition metals missed by 0.4 eV per atom on average, and a compound carries its elements' errors in proportion.", "The states at the Fermi level are averaged over about 0.1 eV.", "The formation energy is relative to hcp Mg, ferromagnetic fcc Ni and α-Ga."], "values": {"formation_energy_eV_per_atom": -0.104, "energy_above_hull_meV_per_atom": 87, "cohesive_energy_eV_per_atom": 2.49, "band_gap_eV": 0.0, "states_at_fermi_level_per_eV_per_atom": 0.37, "unenhanced_sommerfeld_coefficient_mJ_per_K2_per_mol_of_atoms": 0.88, "density_g_per_cm3": 3.34, "volume_Å3_per_atom": 18.67, "magnetic_order": "none", "dimensions_of_bonding": 3, "is_polar": false, "nearest_neighbours_Å": {"Mg–Ni": 2.68, "Ni–Ga": 2.7}, "neighbours": {"Mg": "2 Ni at 2.68 Å, 2 Ga at 2.81 Å and 9 Mg at 2.81 to 3.37 Å", "Ni": "8 Mg at 2.68 Å and 2 Ga at 2.70 Å", "Ga": "2 Ni at 2.70 Å and 8 Mg at 2.81 Å"}, "lowest_mixture_of_other_formulas": [{"formula": "MgNiGa", "space_group": "Cmcm", "share_of_atoms": 0.5, "formation_energy_eV_per_atom": -0.383, "structure_is_from": "our own calculations"}, {"formula": "Mg", "share_of_atoms": 0.5}], "energy_above_that_mixture_meV_per_atom": 87}, "structure": {"cell": {"a": 6.437, "c": 10.815}, "sites": [["Mg", "16l", 0.1723, 0.6723, 0.1376], ["Ni", "4a", 0, 0, 0.25], ["Ga", "4c", 0, 0, 0]], "relaxed_in": "r²SCAN", "before_relaxation": {"source": "a calculated one from the Alexandria database", "space_group": "I4/mcm", "cell": {"a": 6.495, "c": 10.862}, "sites": [["Mg", "16l", 0.1698, 0.6698, 0.1379], ["Ni", "4a", 0, 0, 0.25], ["Ga", "4c", 0, 0, 0]]}}, "notes_on_the_results": {"notes": ["Another structure of this formula, one from Alexandria in space group C2/c, lies 16 meV per atom below the crystal. That structure has a formation energy of −0.120 eV per atom and 18.9 Å³ per atom, and is listed with 12 atoms in its primitive cell. On its own mesh of k-points, that structure's gap is zero in r²SCAN.", "No lower state came from starting with parallel or opposed spins."]}, "run_times": {"relaxation_and_ground_state": ["The learned potential PET-OMat, first guess at the structure, which DFT may not use (12 atoms): 9 s on 4 vCPUs (Intel Xeon).", "r²SCAN single point, 7 runs (12 atoms): from 8 s (144 k-points, light settings) to 24 s (75 k-points, spin-polarised) on 4 vCPUs (Intel Xeon), summing to 1.9 min.", "r²SCAN single point, 4 runs (24 atoms, 72 k-points, spin-polarised, light settings): 9 to 17 s each on 16 vCPUs (Intel Xeon), summing to 52 s.", "r²SCAN relaxation, 2 runs (12 atoms): 8 s (200 k-points, 4 steps) and 12 s (432 k-points, 6 steps) on 16 vCPUs (Intel Xeon).", "r²SCAN single point with band energies (12 atoms, 200 k-points, bands at 106 k-points): 12 s on 16 vCPUs (Intel Xeon).", "Together these used 31 vCPU-minutes."]}}